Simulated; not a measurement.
{"formula": "Ca2TiSiO6", "space_group": "Fm-3m", "property": "Seebeck coefficient against doping and temperature", "of": {"carriers": "holes"}, "method": {"name": "Boltzmann equation at a constant relaxation time, on HSE06's bands with spin–orbit coupling, as our own script fitted them to its levels and r²SCAN's", "program": "The DFT code and BoltzTraP2 26.3.1"}, "notes": ["BoltzTraP2 interpolated the bands from 66 k-points that symmetry leaves distinct, and misses further points near the edges by about 1 meV.", "Each mass is that of one parabolic band with as many holes and the same conductivity or Seebeck coefficient.", "While one sign of carrier conducts, the coefficient depends on how the relaxation time changes with energy, and not on its length. The second set of values has scattering in proportion to the density of states, which in doped crystals missed measurements by more, nearly always falling short, and sometimes had the wrong sign.", "Doping only moves the Fermi level in the static crystal's bands, which is crude at 10²¹ per cm³. Phonon drag and polarons are left out, and whether the crystal can be so doped or so heated isn't calculated.", "The remaining notes are on the crystal's structure and ground state.", "The measured crystal that matches it was made under high pressure, and may be only metastable at normal pressure.", "The gap in r²SCAN is typically 20 to 30% too narrow, by our tests."], "caution": "Some of these results are doubtful; see the notes after them.", "values": {"net_doping_per_cm3": [1e+18, 1e+19, 1e+20, 1e+21], "seebeck_coefficient_microvolt_per_K": {"300 K": [688, 490, 296, 131], "600 K": [785, 587, 390, 200], "900 K": [830, 632, 434, 239]}, "seebeck_coefficient_with_scattering_by_density_of_states_microvolt_per_K": {"300 K": [611, 414, 226, 87], "600 K": [730, 532, 337, 165], "900 K": [795, 597, 400, 214]}, "conductivity_over_relaxation_time_1e18_per_ohm_m_s": {"300 K": [0.017, 0.17, 1.7, 17], "600 K": [0.017, 0.17, 1.7, 17], "900 K": [0.017, 0.17, 1.7, 17]}, "fermi_level_below_the_valence_band_top_eV": {"300 K": [-0.13, -0.07, -0.01, 0.08], "600 K": [-0.33, -0.21, -0.09, 0.05], "900 K": [-0.55, -0.37, -0.19, 0.01]}, "conductivity_mass_in_electron_masses": {"300 K": [1.6, 1.6, 1.6, 1.6], "600 K": [1.6, 1.6, 1.6, 1.7], "900 K": [1.7, 1.7, 1.7, 1.7]}, "seebeck_mass_in_electron_masses": {"300 K": [4.5, 4.5, 4.6, 5.0], "600 K": [4.8, 4.8, 4.8, 4.8], "900 K": [4.5, 4.5, 4.5, 4.5]}, "highest_power_factor_over_relaxation_time_1e10_W_per_m_K2_s": {"300 K": 29, "600 K": 68, "900 K": 96}, "doping_at_that_power_factor_per_cm3": {"300 K": 1e+21, "600 K": 1e+21, "900 K": 1e+21}, "seebeck_coefficient_at_that_power_factor_microvolt_per_K": {"300 K": 131, "600 K": 200, "900 K": 239}, "gap_of_these_bands_eV": 4.06}, "structure": {"cell": {"a": 7.413}, "sites": [["Ca", "8c", 0.25, 0.25, 0.25], ["Ti", "4a", 0, 0, 0], ["Si", "4b", 0.5, 0.5, 0.5], ["O", "24e", 0.2605, 0, 0]], "relaxed_in": "r²SCAN", "starting_structure": "a measured one from the Crystallography Open Database"}, "ground_state": {"method": "r²SCAN", "program": "dft", "energy_above_hull_meV_per_atom": 82, "magnetic_order": "none"}, "notes_on_the_results": {"notes": ["The bands are r²SCAN's, corrected by a fit to HSE06's own levels at 44 k-points. Near the edges the fit misses a point that is left out of it by about 1 meV, on average.", "The bands have a gap of 4.06 eV, against a gap of 2.86 eV in r²SCAN with spin–orbit coupling.", "Within 0.3 eV of their top, the valence bands have maxima at Γ (one valley, shared by 2 bands) and at Γ (one valley, 0.02 eV lower).", "The highest power factor is sought among the dopings of 10¹⁷ to 10²¹ per cm³ that give the coefficient the carriers' own sign, and leave the Fermi level within 0.5 eV of the gap. At 300, 600 and 900 K it is still rising at one of those limits."], "on_the_method": {"known_error": "In our only tests with gaps over 1 eV in r²SCAN, on three oxides and TiCoSb, whose gaps reach 2.2 eV, it fell short of all 14 measured coefficients, typically by a third."}}, "run_times": {"this_property": ["r²SCAN+SOC single point with band energies, 4 runs (10 atoms, 5×5×5 k-mesh): from 8 s (bands at 2 k-points) to 15 s (bands at 20 k-points) on 4 vCPUs (AMD EPYC), summing to 46 s.", "r²SCAN+SOC single point with band energies (10 atoms, 5×5×5 k-mesh, bands at 59 k-points): 11 s on 16 vCPUs (AMD EPYC).", "Gaussian-process model of a hybrid's correction to the bands, 3 runs: 1 to 2 s each on 4 vCPUs (Intel Xeon), summing to 4 s.", "HSE06+SOC single point with band energies, 2 runs (10 atoms, 4×4×4 k-mesh, light settings): 62 s (bands at 16 k-points) and 65 s (bands at 20 k-points) on 16 vCPUs (AMD EPYC).", "BoltzTraP2, band interpolation and Boltzmann transport (10 atoms, 9 bands, 66 irreducible k-points): 8 s on 4 vCPUs (Intel Xeon).", "BoltzTraP2, band interpolation and search for valleys (10 atoms, 9 bands, 66 irreducible k-points): 3 s on 4 vCPUs (Intel Xeon).", "Together these used 41 vCPU-minutes."]}}